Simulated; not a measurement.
{"formula": "Rh4Pt5Zn", "space_group": "P4/mmm", "property": "magnetic moments under pressure", "method": {"name": "r²SCAN, from cells of slightly less and more volume with the shape and atoms relaxed, at 0 K", "program": "dft", "known_error": "In our tests of r²SCAN on three strongly magnetic metals, the net moment's fall with pressure was within 12% of the measured one in two of them, but three times too small in YFe₂, and in 29 crystals whose d ln m/d ln V was 1 or more, another meta-GGA found no magnetic order in half, and typically differed by a factor of two in the rest."}, "notes": ["The values leave out spin–orbit coupling.", "The remaining notes are on the crystal's structure and ground state.", "The magnetic orders were compared without spin–orbit coupling, which is strong on Rh, and can change which is lowest.", "r²SCAN can give a metal moments that are too large, or that the real one lacks, and can choose the wrong order."], "structure": {"cell": {"a": 2.747, "c": 19.186}, "sites": [["Rh", "2g", 0, 0, 0.1008], ["Rh", "2g", 0, 0, 0.3012], ["Pt", "1c", 0.5, 0.5, 0], ["Pt", "2h", 0.5, 0.5, 0.2011], ["Pt", "2h", 0.5, 0.5, 0.4038], ["Zn", "1b", 0, 0, 0.5]], "relaxed_in": "r²SCAN", "starting_structure": "a calculated one from the Alexandria database"}, "values": {"log_moment_slope_with_log_volume": 5.87, "hydrostatic_bulk_modulus_GPa": 248}, "ground_state": {"method": "r²SCAN", "program": "dft", "energy_above_hull_meV_per_atom": 32, "magnetic_order": "antiferromagnetic"}, "notes_on_the_results": {"notes": ["With 2% less and more volume (steps of 0.02 in ln V), and the shape and atoms relaxed, in the same magnetic order, the pressure changes by +5.23 and −4.68 GPa, which is a bulk modulus of 248 GPa. Each 1% of volume changes a by 0.31% and c by 0.38%.", "The integral of the spin density's size, which is 0.29 μB per atom, changes by −11.65% when squeezed and by +11.84% when stretched, so d ln m/d ln V is 5.87."]}, "run_times": {"this_property": ["r²SCAN relaxation in a fixed cell, 7 runs (10 atoms, 676 k-points, spin-polarised): from 38 s (1 step) to 2.1 min (3 steps) on 16 vCPUs (Intel Xeon), summing to 9.3 min."]}}